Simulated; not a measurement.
{"material": "amorphous SiO₂/largely crystalline HfO₂ with an oxide layer of 75% V and 25% Sc", "family": "dipole layers between amorphous silica and largely crystalline hafnia", "design": {"dopant": "V", "codopant": "Sc", "share": 25}, "added_cations_1e14_per_cm2": {"Sc": 1.81, "V": 5.44}, "method": "Learned potentials made this structure. NEP89 quenched the two films, and PET-MAD relaxed them, and then, with every mass set to 25 u, melted the middle of the stack at 5000 K, held it at 3200 K for 4.5 ps, cooled it to 1400 K in 9 ps and then to 100 K, and relaxed it. r²SCAN in our DFT code at 500 eV (PAW, Γ point, dipole correction) then relaxed it for up to 12 steps, towards 0.12 eV/Å. Atoms tagged 0 stayed where the potentials put them, and those tagged 2 moved as one body. The undoped stacks' and crystalline oxides' values were calculated beforehand in our DFT code, with the same PAW files. A threshold shift is the vacuum step of a blank, which is the same stack with a layer of HfO₂, less this stack's.", "check_against_measurements": {"summary": "This method missed its check against measured shifts twice. At first, against the stack with no layer, only three of La, Al, Y, Mg and Sc had the right sign, where four were asked. The blank was brought in after that, and Ti, Ta, Sr and three lanthanides were tried, the last with Y standing in for them in the melt. Differences between layers were then 0.32 V off (root mean square), where 0.25 was allowed and predicting no change gives 0.44. Against the blank, ten of the 11 shifts were too negative, and two of the three measured as positive weren't reproduced. The most negative shift was about twice the largest reported for it, and for the four new elements with negative measured shifts, differences were no better than predicting none. So the check supports a large change's direction, and not its size. Most measured doses are unknown, and two values are inferred from abstracts. The other elements, and the gap, thickness and energy, are unchecked.", "properties": {"threshold shift": {"bar": "missed, with differences between layers 0.32 V off, where 0.25 was allowed and predicting no change gives 0.44, and two of three measured positive shifts not reproduced", "least_change_taken_as_resolved": "0.75 V"}}}, "limits": "There is no silicon channel, gate metal or fixed charge, and the layer was put at the interface by hand. The potentials have no explicit long-range electrostatics. PET-MAD's energies favour large dipoles more than r²SCAN's do, so it probably exaggerates differences between layers. The slab's free faces can set its gap. The melt's height is fixed by an assumed volume for each oxide, which the added thickness mostly repeats.", "zero_of_the_shifts": "The blank only adds HfO₂ to HfO₂, which should shift nothing, yet its vacuum step lies 0.26 ± 0.05 V from that of the stack with no layer, for an unknown cause. So the zero of these shifts is unsure by about that much, and those from the blank were mostly more negative than the measured ones. This layer's mean shift is negative from the blank and positive from the stack with no layer, so the calculation doesn't show which way it moves a threshold.", "cells": 121, "threshold_shift_V": {"mean": -0.127, "standard_error": 0.072}, "added_thickness_angstrom": {"mean": 3.277, "standard_error": 0.028}, "slab_gap_r2SCAN_plus_HSE06_opening_eV": {"mean": 3.061, "standard_error": 0.05}, "energy_per_cation_from_crystalline_oxide_eV": {"mean": -0.112, "standard_error": 0.031}, "single_cells_shifts_V": [-0.16, 0.97, 0.36, -0.22, -0.87, 0.61, 0.13, -0.71, 0.36, -0.02, -1.39, -0.65, -0.52, 0.45, -1.42, -0.97, 0.59, 0.89, -1.21, -0.53, -0.3, 0.33, -0.44, 0.81, -0.06, -0.49, 0.49, 1.3, -0.24, -0.91, -0.38, -0.84, -0.06, -0.57, 0.57, 0.26, 0.05, -1.37, 0.25, 1.44, -1.87, -0.65, 1.18, -0.49, 0.49, 0.58, 0.43, -2.13, 0.07, 0.19, 0.31, 1.43, 0.16, -1.64, -0.62, 0.15, -0.89, -0.81, -1.89, -0.16, -1.8, -0.0, -0.12, -0.63, -0.07, 0.0, -0.34, -0.16, -1.2, -0.35, 0.22, 0.0, -1.93, -0.66, -0.44, 0.1, 1.3, 0.32, -0.44, 0.5, -0.18, 0.6, 0.2, -0.01, -0.04, 1.11, 1.75, 0.15, 1.36, -0.99, -0.49, -0.36, 0.13, -0.76, -0.86, -0.89, 0.23, 0.24, 0.24, 1.11, -1.03, 1.01, -0.62, -0.28, -0.54, -1.56, -0.18, 0.07, 1.05, -0.54, 0.54, 0.09, 1.11, -1.07, -0.27, 0.94, 0.54, -0.13, -0.4, -0.34, 0.04], "report": "Means over 121 cells, each ± its standard error. Learned potentials melted, quenched and relaxed them, and r²SCAN relaxed their middles further.\nLeft out: 6 because the gap was under 0.2 eV; 1 because an atom of the melt reached an outer face.\nThreshold shift from the blank: −0.13 ± 0.07 V. Single cells scatter by 0.79 V, with quartiles of −0.62, −0.07 and +0.33 V.\nThat is a dipole of −0.05 ± 0.03 D for each added cation, counted positive where the hafnia's side is positive.\nFrom the stack with no layer, the shift would be +0.14 ± 0.08 V. The check against measurements didn't settle which zero is better. The two zeros give opposite signs here.\nFormal ionic charges on the same atoms, with no electronic screening, would give −0.64 ± 0.37 V from the blank.\nIn 4 of the cells, HSE06 at fixed atoms moves the shift by −0.02 ± 0.04 V. That isn't included.\nMeasured with Sc alone, in other stacks: −0.05 V for a whole film of its oxide, with fixed charge taken out (Adachi et al., ECS Transactions 11(4), 157, 2007).\nNo measured shift was compared for V.\nSc: effective coordination number 4.8, with Sc–O bonds of 2.07 Å. Of its oxygens, 25% also bind Si and 50% Hf. Its depths have a standard deviation of 2.0 Å.\nV: effective coordination number 3.9, with V–O bonds of 1.72 Å. Of its oxygens, 18% also bind Si and 55% Hf. Its depths have a standard deviation of 1.8 Å.\nAgainst the stack with no layer, Si–O–Si bridges change by +0.2 ± 0.2 a cell, and oxygens on just one Si by −0.4 ± 0.4. Against the blank, whose HfO₂ itself opens about two bridges, they change by +2.3 ± 0.2 and −4.5 ± 0.4.\nThickness added to the stack with no layer: +3.28 ± 0.03 Å. The melt was held 3.09 Å taller, by an assumed 42.5 Å³ for each added cation with its oxygen, so this thickness mostly repeats an input.\nGap of the whole slab: 3.06 ± 0.05 eV, against 5.09 in the blank. It is r²SCAN's mean of 1.83 eV, plus the 1.24 eV that HSE06 adds in 4 of the cells.\nIn r²SCAN the highest filled state lies 95% on O, with 41% in the two unmelted outer layers. In r²SCAN the lowest empty state lies 72% on V, 25% on O, with 0% in the two unmelted outer layers. A state's shares are as our DFT code divides it among the atoms, and another division would give other shares.\nEnergy to take in a cation from Sc₂O₃ (space group 206, relaxed in r²SCAN in VASP) and V₂O₅ (space group 59, relaxed in r²SCAN in VASP): −0.11 ± 0.03 eV. It includes what the fast quench leaves in the glass.\nr²SCAN's root mean square force on the melted atoms was 0.19 eV/Å before it relaxed them. The largest force left in a cell has a median of 0.10 eV/Å, and is at most 1.25.", "run_times": ["melt and quench of 2 cells with the learned potential PET-MAD, 64 runs (170 atoms): 3,135 to 6,532 s each on 4 vCPUs (AMD EPYC).", "r²SCAN relaxation in our DFT code, 127 runs (170 atoms): 95 to 1,466 s each on 16 vCPUs (AMD EPYC, Intel Xeon).", "HSE06 single point in our DFT code, 4 runs (170 atoms): 606 to 835 s each on 16 vCPUs (AMD EPYC)."]}